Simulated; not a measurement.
{"formula": "Ti3Ir", "space_group": "Pm-3n", "property": "plasma frequency and Fermi velocity", "method": {"name": "r²SCAN", "program": "The DFT code and BoltzTraP2 26.3.1", "known_error": "In our tests on 28 metals, its plasma frequencies missed the measured ones by 13% in the median and were mostly too high, most of all in the magnets Fe and FeSn, at 1.7 and 2.6 times the measured."}, "notes": ["BoltzTraP2 interpolated the bands from 392 irreducible k-points. The sums over the Fermi surface are at 300 K, without spin–orbit coupling. The plasma frequency is Drude's, unscreened. All electrons are taken to have one mean free path λ, which isn't calculated. Correlations that make electrons heavier are left out.", "These are the figures of the magnetic order that is given, and can change much with that order."], "caution": "The crystal's structure or ground state is in some doubt; see the notes after the results.", "structure": {"cell": {"a": 5.004}, "sites": [["Ti", "6c", 0.25, 0, 0.5], ["Ir", "2a", 0, 0, 0]], "relaxed_in": "r²SCAN", "starting_structure": "a measured one from the Crystallography Open Database"}, "values": {"plasma_frequency_eV": 3.23, "rms_fermi_velocity_1e5_m_per_s": 2.59, "resistivity_times_mean_free_path_1e-16_ohm_m2": 13.0, "spin_polarisation_of_current_percent": 9}, "ground_state": {"method": "r²SCAN", "program": "dft", "energy_above_hull_meV_per_atom": 0, "magnetic_order": "ferrimagnetic", "kind_of_order_is_decided_in_this_method": false}, "notes_on_the_results": {"notes": ["The mean plasma frequency is 2.38 eV for the majority spin and 2.18 eV for the minority spin, which add in squares. In these sums the two spins have 0.46 and 0.47 states per eV and atom, with root-mean-square velocities of 2.71 and 2.46 × 10⁵ m/s. With one relaxation time, the current's spin polarisation is 9%, in favour of the majority spin.", "The remaining notes are on the crystal's structure and ground state.", "The magnetic order is undecided, since the lowest states are too close to rank with confidence. DFT often gives a metal weak moments that the real one lacks, so this one's may not be real."]}, "run_times": {"this_property": ["r²SCAN single point with band energies, 5 runs (8 atoms, 686 k-points, spin-polarised): from 16 s (bands at 75 k-points) to 50 s (bands at 392 k-points) on 16 vCPUs, summing to 2.0 min.", "BoltzTraP2, band interpolation and Boltzmann transport, 3 runs (8 atoms): from 8 s (20 bands, 196 irreducible k-points) to 10 s (20 bands, 392 irreducible k-points) on 4 vCPUs (AMD EPYC), summing to 27 s.", "Together these used 34 vCPU-minutes."]}}